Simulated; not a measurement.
{"what": "Modifying a surface, as before an etch: added H, on bare InP(110)", "coverage": "16 H atoms in the cell, which is 10.9 per nm², or 8/3 for each (1×1) cell of the unreconstructed face", "series": "The coverage changes, through 2, 4, 6, 8, 12, 16, 18 and 24 in the cell.", "method": "Plane-wave PAW DFT in our DFT code, with a smooth cutoff centred on 570 eV, a Γ-centred 3×3 mesh, a dipole correction, and Gaussian smearing of 0.02 eV, extrapolated to zero. Slabs and gases were relaxed in r²SCAN+rVV10. RPBE, rev-vdW-DF2 and HSE06 are single points on the r²SCAN+rVV10 structures and lattice, and of those only rev-vdW-DF2 has dispersion. The cell keeps the untreated lattice, so a modified layer can be strained. Energies have no zero-point, thermal or spin–orbit terms, and none is a barrier. Each slab's energy had a search for lower electronic states, spin-polarised ones included (a lighter one in HSE06). Each gas is the lowest of a few shapes, in each functional's own lowest spin, which needn't be the measured ground state.", "starting_surface": "In₃₀P₃₀, over 147.0 Å². The slab was cut from the bulk crystal, with 5 atomic layers and a bare, relaxed back. The lowest 2 are held.", "search": "Basin hopping with short anneals, on the learned potentials PET-MAD-XS and PET-MAD-S (1.6), which have no spin, tried 14,661 structures, with the added atoms on the surface, in its bonds and beneath it. From the lowest, 200 more were tried on another learned potential. In at least one round the lowest there didn't count, as part of its layer had come off or stood too high. The lowest structures on like materials, at a neighbouring coverage (after a further search) and with other added elements were also tried here, first on a learned potential. The structure shown was missed by this coverage's own search, and found by a further search from a neighbouring coverage's lowest. The surface's own atoms could move, but none was added or lost. A structure didn't count if a molecule had come off (but for a hydride that hydrogen bonds hold), if two like added atoms had bonded, if one lay among the held atoms, or if it stood over 6 Å above the starting top. DFT calculated 22 of them and relaxed 19, with PET-MAD-S choosing the optimiser's steps. The lowest in this cell needn't be the real surface's form, nor one that it can reach.", "known_errors": "This kind's check against measurements passed for structures, and missed for energies and levels. In r²SCAN+rVV10, 25 bond lengths of adatoms on metals, Si and Ge were off by a mean 1.3% (0.03 Å), and the commonest site was right in all 30 layers, though for I on Ni(100) the lowest structure was a rebuilt one, and not the measured overlayer. It overbound H, O, Cl and I on metals by a mean 12% of the bond to the free atom (0.41 eV in 14 cases, against a mark of 8%), and by 28% in the four with a halogen. On those 14, rev-vdW-DF2 erred by 12% and RPBE by 5%. They take the lowest calculated coverage, which can be below the measured one. In r²SCAN+rVV10, eight changes of a work function, ionisation energy or electron affinity were off by a mean 38% (0.51 eV, against a mark of 25%), and 11 of 12 measured signs were right. The largest error was 87% (2.6 eV), for O on diamond, where the search found a rebuilt layer that the real surface needn't have. No binding energy was checked on a semiconductor. Against nine measured enthalpies of reactions among main-group gases, the bare electronic energies were off by a mean 2% (0.16 eV) in r²SCAN+rVV10, 8% in RPBE, 5% in rev-vdW-DF2 and 2% in HSE06. Against four of tungsten's fluorides, which also lack spin–orbit coupling, r²SCAN+rVV10 overbound by a mean 7% (0.9 eV). Removal energies haven't been checked against measurements, and aren't etch rates. They can jump by several eV between coverages, with how well the hole heals. Of about 1,600 whose remaining atoms another calculation also reached, a fifth were over 10% lower with the rest in its lowest known form. RPBE's removal energies can be far below the others'. In one test each on Si, TiN and HfO₂, relaxing the slabs in RPBE at its own volume raised them by 1, 5 and 19% (up to 0.65 eV), which closed under a fifth of that difference. A second search, twice as hard and from another seed, ended over 0.05 eV a cell above or below the first in 3 of 78 plain overlayers, and in 33 of 76 rebuilt layers. Those 33 differed by a median 3% of the mean reaction energy (0.04 eV), and four by over 10%. On the same structures and one k-point, VASP differed from our DFT code by a mean 0.7% in both 173 reaction energies (0.01 eV) and 100 removal energies (0.03 eV). Lower structures can still have been missed. A rebuilt layer's shift of levels depends on the structure that its search ended in, which all the methods share. In 76 such layers a second search moved it by a mean 22% (0.24 eV) in r²SCAN+rVV10, and by up to 2 eV, with a change of sign. It moved 78 plain overlayers' shifts by a mean 4%, and seven of those by 0.05 to 0.5 eV.", "lowest_structure_in_r²SCAN+rVV10": "Back bonds broken in the cell: 4. Added atoms that lie beneath a neighbour: 0. Atoms other than H, N, O, S and halogens that lie over 1.2 Å from the starting places that they best match: 1 In (up to 2.3 Å) and 1 P (up to 2.6 Å; 1 lifted by over 1.5 Å, and at most 2.4). New bonds among the surface's own atoms: 2 In–In.", "reaction_energies_eV (negative is downhill)": [{"reaction": "1/2 H₂(g) → H(surface)", "mean_from_the_starting_surface": {"r²SCAN+rVV10": -0.09, "RPBE": 0.02, "rev-vdW-DF2": -0.05, "HSE06": -0.1}, "methods_on_its_sign": "too near zero to tell", "mean_from_12_to_16_in_the_cell": {"r²SCAN+rVV10": 0.33, "RPBE": 0.35, "rev-vdW-DF2": 0.31, "HSE06": 0.31}}, {"reaction": "H(g) → H(surface)", "mean_from_the_starting_surface": {"r²SCAN+rVV10": -2.43, "RPBE": -2.27, "rev-vdW-DF2": -2.48, "HSE06": -2.36}, "methods_on_its_sign": "they agree"}], "taking_off_an_atom": {"about": "The energy to take one atom of the surface into the gas, alone or with ligands from within 5 Å. PET-MAD-S ranked up to 12 unlike atoms that have enough within that reach, mostly with only their own and the nearest others, and DFT relaxed what the easiest of those left behind. That had no further search, so each value is an upper bound on its reaction's energy in this cell. A lone atom was taken from a modified site. Bonds and moves are net changes, since a like atom can drop into the hole. Only these products were tried.", "from_this_surface": [{"leaves_as": "InH(g)", "its_unpaired_electrons_in_r²SCAN+rVV10": 0, "energy_eV": {"r²SCAN+rVV10": 3.17, "RPBE": 2.08, "rev-vdW-DF2": 2.66, "HSE06": 2.85}, "methods_on_the_sign": "they agree", "bonds_cut": {"In–P": 3}, "net_bonds_gained_by_the_rest": {"In–P": 1, "In–H": 1, "In–In": -1}, "its_ligands": "It had 1 of its 1 ligand already.", "atoms_tried": 6, "largest_move_of_the_rest_Å": 2.04}, {"leaves_as": "InH₃(g)", "its_unpaired_electrons_in_r²SCAN+rVV10": 0, "energy_eV": {"r²SCAN+rVV10": 2.65, "RPBE": 1.82, "rev-vdW-DF2": 2.41, "HSE06": 2.43}, "methods_on_the_sign": "they agree", "bonds_cut": {"In–In": 2, "In–P": 1, "P–H": 2}, "net_bonds_gained_by_the_rest": {"In–P": 1}, "its_ligands": "It had 1 of its 3 ligands, and took 2 from other atoms.", "atoms_tried": 6, "largest_move_of_the_rest_Å": 4.16}, {"leaves_as": "PH₃(g)", "its_unpaired_electrons_in_r²SCAN+rVV10": 0, "energy_eV": {"r²SCAN+rVV10": 0.73, "RPBE": 0.18, "rev-vdW-DF2": 0.61, "HSE06": 0.5}, "methods_on_the_sign": "they agree", "bonds_cut": {"In–P": 1}, "its_ligands": "It had 3 of its 3 ligands already.", "atoms_tried": 6, "largest_move_of_the_rest_Å": 0.8}], "from_the_starting_surface": [{"leaves_as": "In(g)", "its_unpaired_electrons_in_r²SCAN+rVV10": 1, "energy_eV": {"r²SCAN+rVV10": 5.54, "RPBE": 4.17, "rev-vdW-DF2": 4.62, "HSE06": 5.3}, "methods_on_the_sign": "they agree", "bonds_cut": {"In–P": 3}, "net_bonds_gained_by_the_rest": {"P–P": 2, "In–P": -2}, "atoms_tried": 2, "largest_move_of_the_rest_Å": 1.55, "with_the_rest_in_its_lowest_known_form": {"about": "Another calculation reached a lower structure of the remaining atoms, by taking InO off the surface with added O (1 in the cell). Getting there from this one may take several hops, which weren't calculated.", "energy_eV": {"r²SCAN+rVV10": 5.02, "RPBE": 3.9, "rev-vdW-DF2": 4.41, "HSE06": 4.75}}}]}, "the_modified_layer": {"about": "All in r²SCAN+rVV10, as means over each group. For the surface's own atoms, two numbers are the values before and after the modification. Bonds are judged by distance. A back bond joins two of the starting surface's atoms, other than H and terminal groups, and counts as broken once it's 25% longer or another atom has gone into it. ICOHP (more negative for a stronger covalent bond, and not a bond energy) and the bond order ICOBI come from our DFT code's own, still provisional projection, and compare only between bonds of the same elements. Bader's charges are left out where their basins are in doubt. Löwdin's depend on the projection, and show only trends.", "added_atoms": [{"atoms": "10 H, bonded to 1 P", "height_over_those_Å": 0.91, "Bader_charge_e": -0.49, "Löwdin_charge_e": 0.06, "H–P": {"length_Å": 1.415, "ICOHP_eV": -6.54, "ICOBI": 0.96}}, {"atoms": "6 H, bonded to 1 In", "height_over_those_Å": 1.25, "Bader_charge_e": -0.36, "Löwdin_charge_e": -0.14, "H–In": {"length_Å": 1.739, "ICOHP_eV": -5.02, "ICOBI": 0.88}}], "lowest_and_highest_added_atom_over_the_starting_top_Å": [-1.23, 3.51], "mean_distance_to_the_nearest_like_added_atom_Å": {"H": 2.55}, "the_surface's_atoms": [{"atoms": "6 In, bonded to 1 H of the added atoms", "rise_Å": 0.61, "Bader_charge_e": [0.87, 0.85], "change_of_Löwdin_charge_e": -0.21, "back_bonds_an_atom": {"before": 3.0, "kept": 2.5, "broken": 0.5, "new": {"In": 0.5}}, "kept_back_bonds": {"to": "P", "length_Å": [2.512, 2.577], "ICOHP_eV": [-4.89, -4.14], "ICOBI": [0.911, 0.757]}}, {"atoms": "5 P, bonded to 1 H of the added atoms", "rise_Å": -0.3, "Bader_charge_e": [-0.85, -0.17], "change_of_Löwdin_charge_e": 0.17, "back_bonds_an_atom": {"before": 3.2, "kept": 3.0, "broken": 0.2}, "kept_back_bonds": {"to": "In", "length_Å": [2.534, 2.565], "ICOHP_eV": [-4.71, -4.34], "ICOBI": [0.884, 0.771]}}, {"atoms": "1 P, bonded to 2 H of the added atoms", "rise_Å": -0.29, "Bader_charge_e": [-0.82, 0.64], "change_of_Löwdin_charge_e": 0.37, "back_bonds_an_atom": {"before": 3.0, "kept": 2.0, "broken": 1.0}, "kept_back_bonds": {"to": "In", "length_Å": [2.538, 2.584], "ICOHP_eV": [-4.66, -4.19], "ICOBI": [0.889, 0.727]}}, {"atoms": "1 lifted P, bonded to 3 H of the added atoms", "rise_Å": 2.36, "Bader_charge_e": [-0.82, 1.59], "change_of_Löwdin_charge_e": 0.64, "back_bonds_an_atom": {"before": 3.0, "kept": 1.0, "broken": 2.0}, "kept_back_bonds": {"to": "In", "length_Å": [2.509, 2.723], "ICOHP_eV": [-5.07, -3.21], "ICOBI": [0.967, 0.583]}}], "broken_back_bonds_in_the_cell": 4}, "levels_eV": {"about": "The edges are the highest filled and lowest empty levels on the mesh, from the vacuum over the top face. The whole slab's are often states of its untreated back, so the upper half's take only levels with a third or more of their weight above about the starting slab's middle, and can jump by 1 eV or more as a level crosses that share. They are a thin slab's, which may be surface states, and aren't the bulk's ionisation energy or electron affinity.", "edges": {"r²SCAN+rVV10": {"before": {"whole_slab": [-5.41, -4.01], "upper_half": [-5.41, -4.01]}, "after": {"whole_slab": [-4.67, -3.11], "upper_half": [-4.67, -2.75]}}, "HSE06": {"before": {"whole_slab": [-5.6, -3.83], "upper_half": [-5.6, -3.83]}, "after": {"whole_slab": [-4.88, -2.97], "upper_half": [-4.88, -2.44]}}}, "rise_of_the_vacuum_level_over_the_held_atoms'_potential": {"r²SCAN+rVV10": -0.72, "RPBE": -0.62, "rev-vdW-DF2": -0.65, "HSE06": -0.67}}, "other_structures": {"others_that_r²SCAN+rVV10_relaxed_to_within_0.01_to_0.2_eV_a_cell": 2, "some_with_other_sites_or_bonds (which needn't be the next lowest)": [{"r²SCAN+rVV10_energy_above_this_one_eV_a_cell": 0.19, "added_atoms": "8 H bonded to 1 In; 8 H bonded to 1 P. Broken bonds of the surface's own: 2."}, {"r²SCAN+rVV10_energy_above_this_one_eV_a_cell": 0.39, "added_atoms": "8 H bonded to 1 P; 7 H bonded to 1 In; 1 H bonded to 1 In, with at least one of those over 0.6 Å above it. Broken bonds of the surface's own: 2."}]}, "structure": {"about": "Relaxed in r²SCAN+rVV10, in Cartesian Å, and without its 36 deepest atoms.", "cell": [[12.486, 0.0, 0.0], [0.0, 11.772, 0.0], [0.0, 0.0, 28.0]], "added": ["H 10.34 7.85 14.29", "H 8.53 8.67 13.52", "H 10.33 9.82 13.47", "H 4.05 4.75 12.09", "H 0.01 10.69 12.08", "H 4.15 10.66 12.08", "H 8.27 10.70 12.07", "H 7.45 4.27 11.90", "H 11.98 6.52 11.68", "H 10.36 2.18 11.58", "H 2.10 2.20 11.57", "H 6.18 8.05 11.57", "H 6.25 2.20 11.54", "H 2.62 8.44 11.50", "H 1.09 7.03 10.95", "H 12.48 5.12 9.55"], "others": ["P 9.88 8.53 13.14", "In 10.48 7.05 10.94", "In 8.23 5.49 10.92", "In 4.22 5.72 10.67", "In 4.17 11.65 10.65", "In 0.00 11.65 10.64", "In 8.29 11.64 10.61", "P 2.35 7.49 10.48", "P 6.28 7.19 10.45", "P 2.08 1.36 10.44", "P 10.39 1.34 10.44", "P 6.23 1.36 10.41", "In 10.45 8.68 8.67", "P 8.28 4.43 8.53", "P 8.38 10.23 8.49", "P 4.16 4.41 8.49", "P 4.20 10.30 8.48", "P 12.45 10.31 8.48", "In 6.28 8.79 8.45", "In 10.30 2.92 8.43", "In 2.12 2.91 8.42", "In 6.25 2.94 8.39", "P 12.46 4.32 8.37", "In 2.08 8.92 8.35"]}, "beyond_DFT": {"method": "The RPA is exact exchange and the random-phase approximation's correlation on PBEsol's orbitals, in our DFT code, as single points without spin on the r²SCAN+rVV10 structures, and rSE adds renormalised single excitations. The slabs have one shifted k-point, or 2×2 where that needed a large correction, and 10 Å or more of vacuum, and the response a cutoff of 200 eV, with our DFT code's own corrections for the mesh and that cutoff. A 2×2 mesh moved three such energies by at most 2%, and six with large corrections by 1 to 22% (about 0.02 eV at most). 400 eV moved three on Si(100) by about 1%. These values haven't been checked against measurements.", "k_mesh": "1×1", "reaction": "1/2 H₂(g) → H(surface)", "mean_from_the_starting_surface_eV": {"RPA": -0.02, "RPA+rSE": -0.04}}, "run_times": ["r²SCAN+rVV10 relaxation of the starting surface in our DFT code, with other functionals' single points (60 atoms): 1,436 s on 16 vCPUs (AMD EPYC 9755).", "r²SCAN+rVV10 relaxations of a gas in our DFT code, with other functionals' single points, 6 runs (1 to 4 atoms): 29 to 690 s each on 8 vCPUs (AMD EPYC, Intel Xeon).", "relaxations with the treatment undone, on the learned potential PET-MAD-S (1.6): 39 s on 16 vCPUs (Intel Xeon).", "r²SCAN+rVV10 relaxations of the surfaces that products leave behind, in our DFT code, with other functionals' single points, 2 runs (59 to 74 atoms): 2,253 to 3,367 s each on 16 vCPUs (AMD EPYC).", "HSE06 single points in our DFT code, from r²SCAN+rVV10's states (59 atoms): 3,872 s on 32 vCPUs (AMD EPYC 9755).", "basin hopping on the learned potentials PET-MAD-XS and PET-MAD-S (1.6), 3 runs (76 atoms): 1,706 to 2,338 s each on 16 vCPUs (AMD EPYC, Intel Xeon).", "random changes to structures, with no calculation: 6 s on 4 vCPUs (Intel Xeon).", "relaxations with a learned potential, and not DFT, 3 runs (76 atoms): 1 to 30 s each on one shared H100.", "r²SCAN+rVV10 relaxations of a coverage's candidates in our DFT code, with other functionals' single points, 2 runs (76 atoms): 1,528 to 3,428 s each on 16 vCPUs (AMD EPYC, AMD EPYC 9755).", "HSE06 single points in our DFT code, from r²SCAN+rVV10's states (76 atoms): 147 s on one H100.", "a look for atoms to remove, on the learned potential PET-MAD-S (1.6): 43 s on 16 vCPUs (AMD EPYC).", "the RPA on PBEsol's orbitals, in our DFT code, 3 runs (2 to 76 atoms): 11 to 74 s each on one H100."]}